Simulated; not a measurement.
{"step": "Al(iPr-amd)(C2H5)* → Al(C2H5)* + iPr-amd*", "abbreviations": {"iPr-amd": "N,N'-diisopropylacetamidinate, C8H17N2"}, "face": "θ-CuAl₂(101)", "about": "Part of a network of reactions for the thermal atomic layer deposition of CuAl2 on itself. The slab was cut from the crystal at rev-vdW-DF2's lattice (a = 6.044, c = 4.870 Å), and is 6.3 Å thick, with its lowest 42% of atoms held and Al and Cu outermost. In rev-vdW-DF2 its surface energy is 20% above that of the lowest face that was tried, (001), at chemical potentials midway between those of the film's equilibria with its two neighbouring solids. In rev-vdW-DF2's tests of this slab with Cl, CO and an adatom, a finer k-mesh than the energies' moved an energy of adsorption by up to 0.03 eV (2.5%), a wider cell (where the site was the same) by 0.01 eV (1.1%), and more held layers by 0.11 eV (10.4%), where the percentages are of those energies' mean size. By rev-vdW-DF2's static energies this ending would take up more Al even at the film's Al-poor limit, so a lone fragment here binds to a face that would probably be partly covered. The film is taken to be this form of the crystal, though it may grow in another, or be amorphous.", "method": "Plane-wave PAW DFT in our DFT code. rev-vdW-DF2 made the structures and vibrations, from starts that learned potentials proposed, and r²SCAN+rVV10, optB88-vdW and RPBE are single points on those structures. optB88-vdW is close kin to rev-vdW-DF2, so their agreement shows little, and RPBE has no dispersion, so it binds large fragments too weakly. A star marks what is adsorbed. Each fragment is alone in its cell on a clean face, where a film that grows is crowded and rough. Energies are electronic, with no zero-point energy unless they say so. The slab is Al64Cu32, with its lowest 40 atoms held, in a cell of 1.88 nm² by 25 Å, with a dipole correction. Its k-mesh is 2×2 shifted for structures and 2×2 shifted for energies, which are extrapolated from a Gaussian smearing of 0.2 eV. Each energy had a search for lower electronic states. rev-vdW-DF2's also tested for a magnet, and the other methods have spin only where it found one. Wavenumbers are with the slab held still, so by the reduced mass the stretch of a bond to one of its atoms is too low, by up to about half where that atom is much the lighter. Reactants and products are each at their lowest found, and apart, from runs that aren't among those timed here. Atoms count as bonded within 1.22 times the sum of their covalent radii plus 0.1 Å, and hollows of different stacking aren't told apart.", "search": "The learned potential PET-MAD began 32 scans, and refined the lowest, which it also tried at 24 other places. Another learned potential climbed from 32 copies of the lowest tops. DFT tried 1 of the lowest paths, and a lower one may exist. Moves between sites and conformers are taken to be faster than the step. One calculator jumped between all these structures, which is the likely cause of any warning on its trajectory's energy.", "known_errors": ["Against 15 barriers of small molecules on Ru, Rh, Ir and NiAl, derived from measurements (three are those of functionals that match molecular beams, one of them RPBE), the mean absolute error was 0.41 eV (46% of the mean size) in rev-vdW-DF2, 0.50 (55%) in r²SCAN+rVV10, 0.35 (39%) in optB88-vdW and 0.16 (18%) in RPBE. On average rev-vdW-DF2 put the 7 from the gas 0.56 eV (77%) too low, the 5 splittings on the surface 0.29 eV (31%) too low and the 3 recombinations 0.28 eV (22%) too high. In rev-vdW-DF2, 29 differences between them of over 0.2 eV (0.87 on average) were 58% off, and 86% had the right sign. So rev-vdW-DF2 missed our pass mark (0.2 eV and 25%, with differences under 50% off and 85% right in sign). RPBE met it. Trends between faces are barely tested. No measured case had a halogen, a precursor or a large ligand, or was on Mo or a silicide.", "In all 26 whole reactions that were checked against tabulated enthalpies (of metal halides, carbonyls and RuO₄), all four methods put the way from the gaseous precursor to the film too far uphill, by a mean 1.6 to 1.9 eV a molecule (47% to 57% of the mean size). Their spread doesn't show this error, and how it's shared among the steps is unknown.", "A random 162 steps were searched again on PET-MAD alone, about three times as hard and from another seed. In rev-vdW-DF2 its top was over 0.1 eV lower (about 14% of a typical barrier) in 24, and that much higher in 11. Only 10 of the lower ones were converged saddles that lead to the products, and those were at most 0.5 eV lower.", "As a test of the program alone, VASP made r²SCAN+rVV10 single points on the same structures for 1099 steps of smaller fragments without spin. Its barriers differed from our DFT code's by a mean 0.004 eV (0.6% of their mean size), and by at most 0.03."], "outcome": "The top is a saddle that was converged on DFT's forces, with a negative curvature along its mode. DFT relaxations from its two sides gave the structures before and after it. Those could stop at 0.05 eV/Å, so either may be a shelf and no true minimum. It's the highest point of a path of several stages, not all of which DFT followed.", "top_above_the_reactants_eV": {"r²SCAN+rVV10": 1.45, "optB88-vdW": 1.2, "RPBE": 1.34}, "reaction_energy_eV": {"rev-vdW-DF2": 0.37, "r²SCAN+rVV10": 0.39, "optB88-vdW": 0.48, "RPBE": 0.27, "range": "0.21 eV, 56% of their mean size (0.11 eV without RPBE)", "signs": "agree"}, "rates": {"about": "By transition-state theory, at kT/h over the highest in free energy of the top and the two sides, with no tunnelling, diffusion or count of equivalent paths. Where two fragments meet, a constant is per site, and is to be multiplied by both coverages. The adsorbate's atoms vibrate harmonically on a rigid slab, with imaginary modes and those under 50 cm⁻¹ raised to that, which understates the entropy of what is loosely bound.", "°C": [200, 300, 400], "forward": {"rev-vdW-DF2_zero_point_change_to_the_top_eV": -0.01, "rev-vdW-DF2_prefactor_over_the_top_at_300_°C_per_s": "2.3e+12", "log10_rate_constant_per_s": {"rev-vdW-DF2": [-0.5, 1.8, 3.4], "r²SCAN+rVV10": [-3.0, -0.3, 1.6], "optB88-vdW": [-0.4, 1.8, 3.4], "RPBE": [-1.9, 0.6, 2.4], "range": [2.6, 2.1, 1.8], "range_without_RPBE": [2.6, 2.1, 1.8]}}, "backward": {"rev-vdW-DF2_zero_point_change_to_the_top_eV": 0.01, "rev-vdW-DF2_prefactor_over_the_top_at_300_°C_per_s": "2.8e+11", "log10_rate_constant_per_s": {"rev-vdW-DF2": [2.4, 3.9, 5.0], "r²SCAN+rVV10": [0.1, 2.0, 3.4], "optB88-vdW": [3.6, 4.9, 5.9], "RPBE": [-0.1, 1.9, 3.3], "range": [3.7, 3.0, 2.6], "range_without_RPBE": [3.5, 2.9, 2.5]}}}, "in_rev-vdW-DF2": {"apart": {"Al(iPr-amd)(C2H5)*": "Al to 1 Al and 1 Cu; N to 1 Al", "Al(C2H5)*": "Al to 5 Al and 1 Cu", "iPr-amd*": "C to 1 Al; N to 1 Al and 1 Cu; N to 1 Al"}, "along_the_path": {"before": {"eV_against_the_top_on_the_structures_mesh": -0.05, "parting_Al1–N25_Å": 2.16, "bonded": "Al to 2 Al and 1 Cu; N to 1 Al (×2)"}, "top": {"eV_against_the_top_on_the_structures_mesh": 0.0, "parting_Al1–N25_Å": 2.62, "bonded": "Al to 2 Al and 1 Cu; N to 1 Al (×2)"}, "after": {"eV_against_the_top_on_the_structures_mesh": -0.64, "parting_Al1–N25_Å": 4.77, "bonded": "Al to 5 Al and 1 Cu; N to 1 Al (×2)"}}, "at_the_top": {"bonds_to_the_slab_Å": {"Al1–Cu(s)": [2.27], "Al1–Al(s)": [2.8, 3.13], "N14–Al(s)": [2.02], "N25–Al(s)": [2.02]}, "own_bonds_Å": {"Al1–C2": 1.98, "C2–C5": 1.53, "C9–C13": 1.51, "C13–N14": 1.32, "N14–C15": 1.5, "C15–C17": 1.53, "C15–C21": 1.53, "C13–N25": 1.39, "N25–C26": 1.5, "C26–C28": 1.53, "C26–C32": 1.52}, "bader_charge_e": -0.22, "bader_charges_e": {"Al1": 1.49, "C2": -0.68, "C5": 0.04, "C9": 0.02, "C13": 0.95, "N14": -1.33, "C15": 0.29, "C17": 0.02, "C21": 0.02, "N25": -1.36, "C26": 0.32, "C28": 0.01, "C32": -0.01}, "work_function_eV": {"clean": 4.58, "with_it": 3.54}, "d_band_centre_of_the_bonded_atoms_when_clean_eV": -3.3, "largest_move_of_a_slab_atom_Å": 0.72, "wavenumbers_cm-1": "105i 39 43 48 57 69 83 99 104 124 126 134 156 167 171 185 192 208 218 231 236 245 286 301 316 338 388 413 429 471 487 496 565 580 592 671 768 808 862 887 898 898 904 928 933 934 988 990 1004 1009 1088 1109 1116 1124 1149 1155 1166 1211 1281 1294 1301 1337 1345 1349 1353 1360 1364 1365 1373 1388 1393 1412 1420 1425 1429 1431 1434 1443 1448 1452 1456 1464 1506 2797 2838 2896 2920 2926 2930 2939 2940 2948 2966 2978 2981 2992 2993 2996 3002 3004 3008 3012 3012 3016 3156", "structure_Å": "Al1 0.00 0.00 1.54; C2 -0.69 0.44 3.34; H3 0.13 0.90 3.93; H4 -1.38 1.28 3.11; C5 -1.43 -0.63 4.16; H6 -2.25 -1.08 3.58; H7 -1.88 -0.20 5.07; H8 -0.76 -1.44 4.48; C9 2.84 -0.60 4.16; H10 3.32 -1.52 4.51; H11 3.42 0.24 4.54; H12 1.84 -0.55 4.59; C13 2.78 -0.58 2.65; N14 3.37 0.38 1.95; C15 4.02 1.56 2.59; H16 4.38 2.13 1.72; C17 5.30 1.26 3.39; H18 5.13 0.99 4.44; H19 5.94 2.15 3.37; H20 5.87 0.44 2.91; C21 3.05 2.50 3.31; H22 2.19 2.74 2.66; H23 2.66 2.10 4.26; H24 3.57 3.45 3.53; N25 2.04 -1.57 2.02; C26 1.62 -2.73 2.88; H27 1.41 -2.35 3.89; C28 2.73 -3.77 2.97; H29 2.89 -4.25 2.00; H30 3.68 -3.33 3.28; H31 2.45 -4.56 3.69; C32 0.31 -3.34 2.40; H33 0.00 -4.15 3.07; H34 -0.52 -2.60 2.36; H35 0.39 -3.77 1.39; Al(s) -1.16 -1.13 -0.73; Cu(s) 0.94 0.36 -0.49; Al(s) 2.05 -1.81 0.02; Al(s) 3.49 0.54 -0.07"}}, "notes": ["Whatever has over nine atoms other than H is in a wider cell than the rest. Each energy is taken against its own cell's clean slab."], "run_times": ["a search for a fragment's poses with the learned potential PET-MAD (131 atoms): 2,051 s on 16 vCPUs (Intel Xeon).", "a search for a step's saddles with the learned potential PET-MAD (131 atoms): 2,231 s on 16 vCPUs (AMD EPYC).", "rev-vdW-DF2 search for a saddle and its ends in our DFT code, with the learned potential PET-MAD choosing the steps, 2 runs (131 atoms): 1,084 to 1,646 s each on 16 vCPUs (Intel Xeon).", "rev-vdW-DF2 relaxation of a slab in our DFT code (96 atoms): 142 s on 16 vCPUs (Intel Xeon).", "rev-vdW-DF2 single point on a slab in our DFT code, with a search for lower electronic states, 3 runs (96 to 131 atoms): 40 to 200 s each on 16 vCPUs (AMD EPYC, Intel Xeon).", "r²SCAN+rVV10 single point on a slab in our DFT code, with a search for lower electronic states, 2 runs (96 to 131 atoms): 136 to 516 s each on 16 vCPUs (Intel Xeon).", "optB88-vdW single point on a slab in our DFT code, with a search for lower electronic states, 2 runs (96 to 131 atoms): 31 to 71 s each on 16 vCPUs (AMD EPYC).", "RPBE single point on a slab in our DFT code, with a search for lower electronic states, 2 runs (96 to 131 atoms): 27 to 45 s each on 16 vCPUs (AMD EPYC, Intel Xeon).", "searches for saddles and their ends with a learned potential, and not DFT (131 atoms): 13 s on one shared H100.", "rev-vdW-DF2 force constants of an adsorbate by finite differences in our DFT code, 6 runs (131 atoms): 809 to 2,486 s each on 16 vCPUs (AMD EPYC, Intel Xeon)."]}